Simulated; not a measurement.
{"formula": "Y3O4Br", "space_group": "Cmcm", "property": "doping limits", "method": {"name": "r²SCAN supercells of the charged native defects, at one k-point, corrected for their size, and set against HSE06's band edges", "program": "VASP 6.6.1, with our DFT code for the band edges and the permittivity, and pydefect 0.10.1 for the correction", "known_error": "Where two crystals' limits differed by 0.75 eV or more, the one with the lower value had reached the higher measured carrier density in 26 of 26 p-type pairs, mostly against three oxides, and 36 of 47 n-type ones, and in wide gaps the limits can be too hopeful by 0.7 eV or more."}, "notes": ["The limits are from vacancies of Y, O and Br; interstitial Y, O and Br; the antisites O on Y, Br on O, Br on Y, Y on O, Y on Br and O on Br. Net charges are in brackets, with any spin. With its electrons paired, each is taken at its usual charges, or, if it has none, at growing charges of both signs, up to one that is too great for it, and beyond 4 only as far as its ions' full charges lead. Unpaired electrons are tried where one of those states has a level for them. A listed state needn't be the defect's stable one anywhere in the gap, and at a high charge may include carriers that the host traps beside it. The supercell has 80 atoms, and its images lie 11.6 Å apart. There, at one mean-value k-point, away from Γ, VASP relaxed 118 defect structures with PBEsol, and then, with r²SCAN, each defect's best at each charge that it held. A relaxation stops, often at its first step in the second functional, once it is predicted to gain under 4 meV more in the first or 8 meV in the second, and that gain is counted. One that runs out of steps may have up to 50 meV left. The size correction (after Kumagai and Oba) uses a static permittivity of 9.4 to 15.0 by axis.", "A limit is the Fermi level at which the first of these native defects costs nothing, and says nothing of whether a dopant dissolves or is shallow. The growth may be as rich in Br as the element is at 0 K, and isn't limited by the hot gas.", "The remaining notes are on the crystal's structure and ground state.", "The gap in r²SCAN is typically 20 to 30% too narrow, by our tests."], "caution": "Some of these results are doubtful; see the notes after them.", "structure": {"cell": {"a": 4.064, "b": 11.721, "c": 11.616}, "sites": [["Y", "4c", 0, 0.3819, 0.25], ["Y", "8f", 0, 0.3141, 0.603], ["O", "4c", 0, 0.5666, 0.25], ["O", "4c", 0, 0.809, 0.25], ["O", "8f", 0, 0.27, 0.0896], ["Br", "4a", 0, 0, 0]], "relaxed_in": "r²SCAN", "starting_structure": "a calculated one from the Materials Project"}, "values": {"host_band_gap_eV": 5.77, "p_type_limit_above_valence_band_eV": 0.65, "n_type_limit_below_conduction_band_eV": -0.19, "growth_for_these_limits": "the best for each doping"}, "ground_state": {"method": "r²SCAN", "program": "our DFT code", "energy_above_hull_meV_per_atom": 0, "magnetic_order": "none"}, "notes_on_the_results": {"notes": ["Aligned by the mean electrostatic potential, HSE06's valence-band top lies 0.73 eV below r²SCAN's, and its conduction-band bottom 0.09 eV above r²SCAN's, whose gap is 4.95 eV with the supercell's settings. The chemical potentials are bounded by the crystal's competing phases, calculated in our DFT code with r²SCAN at 0 K, and by O₂ at 1000 K and 1 bar, with free energies from CODATA and the NIST-JANAF tables. Any lower form of its own formula is ignored.", "p-type limit: 0.65 eV, counted from the valence-band top into the gap. With the Fermi level there, the O vacancy (2+) costs nothing. This is in the growth that favours p-type doping most, with chemical potentials, counted from the elements at 0 K, of −8.03 eV for Y, −1.10 eV for O and −0.56 eV for Br, in equilibrium with O₂ gas at 1000 K and 1 bar, solid Y₂O₃ from the Materials Project and solid YOBr from the Materials Project.", "In that growth, with the Fermi level at the valence-band top, the formation energies, in the order in which the donors would pin it, are −1.30 eV for the O vacancy (2+), −0.47 eV for the Br vacancy (+), −1.22 eV for interstitial Y (3+), −1.41 eV for Y on Br (4+), −1.33 eV for Y on O (5+), −0.25 eV for Br on O (+), 0.96 eV for Y on O (4+, spin 1/2), 1.83 eV for Y on Br (3+, spin 1/2), 2.19 eV for Br on Y (2+), 1.44 eV for interstitial Br (+), 4.45 eV for Y on O (3+), 3.09 eV for interstitial Y (2+, spin 1/2), 1.59 eV for the O vacancy (+, spin 1/2), 5.45 eV for Y on Br (2+), 3.37 eV for Br on Y (+, spin 1/2), 8.49 eV for Y on O (2+, spin 1/2), 5.96 eV for O on Y (+, spin 1), 9.47 eV for Y on Br (+, spin 1/2) and 13.09 eV for Y on O (+, spin 1). Around the O vacancy (2+), its 3 nearest Y (at first 2.17 to 2.21 Å away) move about 0.25 Å outwards.", "n-type limit: −0.19 eV, counted from the conduction-band bottom into the gap, and so inside the band. Only with the Fermi level there would the Br vacancy (2−, spin 1/2) and interstitial O (2−) cost nothing. In a gap this wide, the error in that edge leaves it open whether n-type doping is hindered. This is in the growth that favours n-type doping most, with chemical potentials, counted from the elements at 0 K, of −0.50 eV for Y, −6.12 eV for O and −3.07 eV for Br, in equilibrium with solid Y₂O₃ from the Materials Project and solid YOBr from the Materials Project.", "In that growth, with the Fermi level at the conduction-band bottom, the formation energies, in the order in which the acceptors would pin it, are 0.37 eV for the Br vacancy (2−, spin 1/2), 0.37 eV for interstitial O (2−), 0.31 eV for the Br vacancy (−), 0.68 eV for O on Br (2−, spin 1/2), 1.31 eV for the Y vacancy (3−), 2.09 eV for Br on Y (4−), 2.94 eV for O on Y (5−), 5.26 eV for Y on Br (5−, spin 3/2), 4.67 eV for Y on Br (4−, spin 2), 1.24 eV for O on Br (−), 1.27 eV for interstitial Br (−), 4.10 eV for Y on Br (3−, spin 3/2), 5.72 eV for O on Y (4−, spin 1/2), 4.91 eV for Br on Y (3−, spin 1/2), 4.17 eV for Y on Br (2−), 6.32 eV for Y on O (3−), 7.36 eV for O on Y (3−), 5.14 eV for the Y vacancy (2−, spin 1/2), 5.78 eV for Y on O (2−, spin 1/2), 3.40 eV for interstitial O (−, spin 1/2), 7.62 eV for Br on Y (2−), 3.98 eV for Y on Br (−, spin 1/2), 5.60 eV for Y on O (−, spin 1), 11.71 eV for O on Y (2−, spin 1/2), 11.24 eV for Br on Y (−, spin 1/2) and 15.26 eV for O on Y (−). Where a defect costs more at a greater charge, by these energies it never takes that charge with the Fermi level in the gap. Around the Br vacancy (2−, spin 1/2), its 10 nearest Y (at first 3.21 to 3.87 Å away) move about 0.1 Å inwards, and its 12 nearest O (at first 3.33 to 3.67 Å away) move about 0.05 Å outwards.", "HSE06 often falls short in a gap this wide. DD-RSH-CAM, a hybrid whose exact exchange follows the crystal's screening in r²SCAN, puts the band edges 7.2 eV apart, by our DFT code and without spin–orbit coupling. In oxides that is often 0.5 eV or more too wide. With its edges in place of HSE06's, the same defects would give a p-type limit of 1.65 eV and an n-type limit of 0.23 eV. In our tests on four oxides and nitrides, published n-type limits lay within about 0.2 eV of DD-RSH-CAM's, and three p-type ones between the two hybrids'.", "Interstitial Br (2+), O on Y (3+), O on Y (2+), Br on O (2+), Br on Y (4+) and Br on Y (3+) are left out, since each doesn't hold that charge here, and takes electrons from the valence band or from distant atoms. Whether a defect holds a charge was tested only in PBEsol or r²SCAN, so a state that is left out might be held with the Fermi level between r²SCAN's band edge and HSE06's. The p-type limit lies beyond r²SCAN's own band edge, so such a state could pin the Fermi level sooner. One of the runs for each of O on Y (−), O on Y (5−), O on Y (2−, spin 1/2) and Y on O (2−, spin 1/2) gave no usable energy, so a cheaper form may have been missed."]}, "run_times": {"this_property": ["Our DFT code, r²SCAN single point (16 atoms, 40 k-points): 7 s on 4 vCPUs (Intel Xeon 6975P-C).", "Our DFT code, HSE06 single point with band energies (16 atoms, 24 k-points, bands at 1 k-point): 62 s on 16 vCPUs (AMD EPYC).", "Our DFT code, r²SCAN single point with band energies (16 atoms, 96 k-points, bands at 4 k-points): 12 s on 4 vCPUs (AMD EPYC).", "Our DFT code, r²SCAN DFPT Γ-point phonons, permittivity and Born charges with their ground state (16 atoms, 40 k-points, further k-points of its own for the field's response): 46 s on 16 vCPUs (AMD EPYC).", "pydefect, finite-size charge corrections, 167 runs: 2 to 4 s each on 4 vCPUs, summing to 7.7 min.", "Our DFT code, r²SCAN DFPT permittivity and Born charges with their ground state (16 atoms, 40 k-points, further k-points of its own for the field's response): 18 s on 16 vCPUs (AMD EPYC).", "Our DFT code, RPA@r²SCAN dielectric matrix at one q-point with its ground state (16 atoms, 3 k-points, 1,154 empty bands, 150 eV screening cutoff): 25 s on 16 vCPUs (AMD EPYC).", "Our DFT code, DD-RSH-CAM single point (16 atoms, 24 k-points): 42 s on 16 vCPUs (AMD EPYC).", "Our DFT code, DD-RSH-CAM's screened stand-in single point with band energies (16 atoms, 24 k-points, bands at 1 k-point): 51 s on 16 vCPUs (AMD EPYC).", "Its runs, timed or not, include those on the perfect crystal, and any on an element, but not those behind its hull of competing phases."]}}